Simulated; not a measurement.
{"formula": "Na4SrCl6", "space_group": "Cmcm", "property": "electric field gradients and quadrupole couplings", "method": {"name": "r²SCAN", "program": "dft", "known_error": "In our tests on 74 crystals, 83 quadrupole couplings of various elements lay typically 10% from the measured ones, and within 25% four times in five, though small ones can be far off."}, "notes": ["The gradients are for atoms at rest. Vzz is the tensor's principal value of largest size. A coupling is the size of eQVzz/h, for the isotope's tabulated quadrupole moment Q (Stone, IAEA, INDC(NDS)-0833, 2021). A site's number counts its element's sites in the structure's order.", "The remaining notes are on the crystal's structure and ground state.", "The gap of a halide in r²SCAN is typically 25 to 35% too narrow, by our tests."], "caution": "Some of these results are doubtful; see the notes after them.", "values": {"sites": {"Na1": {"Vzz_1e21_V_per_m2": -0.25, "asymmetry": 0.59, "isotope": "23Na", "quadrupole_coupling_size_MHz": 0.637, "highest_NQR_line_MHz": 0.337}, "Na2": {"Vzz_1e21_V_per_m2": -0.171, "asymmetry": 0.53, "isotope": "23Na", "quadrupole_coupling_size_MHz": 0.431, "highest_NQR_line_MHz": 0.225}, "Sr": {"Vzz_1e21_V_per_m2": 4.08, "asymmetry": 0.91, "isotope": "87Sr", "quadrupole_coupling_size_MHz": 30.1, "highest_NQR_line_MHz": 4.66}, "Cl1": {"Vzz_1e21_V_per_m2": -0.68, "asymmetry": 0.6, "Vzz_axis": "at 57° to its shortest bond (to Na)", "isotope": "35Cl", "quadrupole_coupling_size_MHz": 1.34, "highest_NQR_line_MHz": 0.708}, "Cl2": {"Vzz_1e21_V_per_m2": 1.62, "asymmetry": 0.21, "Vzz_axis": "along b", "isotope": "35Cl", "quadrupole_coupling_size_MHz": 3.2, "highest_NQR_line_MHz": 1.61}, "Cl3": {"Vzz_1e21_V_per_m2": 0.67, "asymmetry": 0.66, "Vzz_axis": "at 82° to its shortest bond (to Na)", "isotope": "35Cl", "quadrupole_coupling_size_MHz": 1.32, "highest_NQR_line_MHz": 0.708}, "Cl4": {"Vzz_1e21_V_per_m2": -3.73, "asymmetry": 0.14, "Vzz_axis": "at 15° to its shortest bond (to Na)", "isotope": "35Cl", "quadrupole_coupling_size_MHz": 7.37, "highest_NQR_line_MHz": 3.7}}}, "structure": {"cell": {"a": 4.003, "b": 13.054, "c": 19.936}, "sites": [["Na", "8f", 0, 0.0935, 0.1256], ["Na", "8f", 0, 0.3605, 0.0396], ["Sr", "4c", 0, 0.841, 0.25], ["Cl", "4a", 0, 0, 0], ["Cl", "4c", 0, 0.1823, 0.25], ["Cl", "8f", 0, 0.2701, 0.5882], ["Cl", "8f", 0, 0.4488, 0.164]], "relaxed_in": "r²SCAN", "starting_structure": "a calculated one from the Alexandria database"}, "ground_state": {"method": "r²SCAN", "program": "dft", "energy_above_hull_meV_per_atom": 15, "magnetic_order": "none"}, "notes_on_the_results": {"notes": ["By Löwdin's projections, Cl1's p orbital along the axis of Vzz holds 1.93 electrons, and the two across it 1.93 each on average; Cl2's p orbital along the axis of Vzz holds 1.85 electrons, and the two across it 1.87 each on average; Cl4's p orbital along the axis of Vzz holds 1.91 electrons, and the two across it 1.86 each on average. These counts move charge from anions to cations, so they compare only between sites with like neighbours, and to about 0.03 electron. In our tests an imbalance of under 0.2 electron followed the gradient poorly.", "Where the asymmetry is near 1, Vzz's sign and axis say little."]}, "run_times": {"this_property": ["r²SCAN single point with electric field gradients (22 atoms, 80 k-points): 13 s on 16 vCPUs (Intel Xeon).", "r²SCAN single point (22 atoms, 80 k-points): 7 s on 16 vCPUs (AMD EPYC).", "Together these used 5.3 vCPU-minutes."]}}